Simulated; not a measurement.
{"formula": "ScMgRhCu", "space_group": "F-43m", "property": "orbital make-up of the electronic states", "method": {"name": "r²SCAN, with Löwdin's projections of the states", "program": "our DFT code", "known_error": "In our tests on 61 crystals, our DFT code and VASP agreed within 0.05 eV on a centre and 1 point on a share nine times in ten, but another choice of orbitals often changes a share by 10 to 60% of itself, and typically moves a centre by 0.1 eV, or by 0.3 for an early metal's d and 0.7 for a metal's p."}, "notes": ["Our DFT code projects the states on free atoms' orbitals, made orthogonal by Löwdin's method, and our own script averages over energy, so counts and shares are approximate.", "A shell's centre is the mean energy of the middle 80% of its filled states, over all its element's atoms, and its marks are the means around their 10% and 90% points. Its count includes its share of the bonds, so a formally empty shell has one too.", "Energies are from the Fermi level, and states are counted down to −12 eV, or −17 for Sc 3d. A shell may have gaps between its marks, so its centre is a mean and needn't be a level. Weight in a distant band can pull a mark far out, and the centre too.", "Densities of states are of both spins, and are converged to about 5%, except beside narrow peaks and in dips. Those at the Fermi level are averaged over about 0.1 eV, so beside a steep edge they take in its tail.", "The d shell of Sc is wide enough to take in part of the neighbours' states, so its weight in the filled states and at the Fermi level can be too high."], "caution": "Some of these results are doubtful; see the notes after them.", "values": {"filled_shells": {"Sc 3d": {"electrons_per_atom": 1.9, "centre_eV": -2.37, "lower_mark_eV": -4.3, "upper_mark_eV": -0.3}, "Rh 4d": {"electrons_per_atom": 8.7, "centre_eV": -2.49, "lower_mark_eV": -3.9, "upper_mark_eV": -1.6}, "Cu 3d": {"electrons_per_atom": 9.8, "centre_eV": -3.38, "lower_mark_eV": -3.9, "upper_mark_eV": -2.4}}, "states_at_the_fermi_level_per_eV_per_atom": 0.66, "mean_states_per_eV_per_atom_in_ranges_from_the_fermi_level": {"−1.5 to 0 eV": 0.41, "−0.3 to 0 eV": 0.51, "0 to 0.3 eV": 0.64, "0 to 1.5 eV": 0.54}, "shares_at_the_fermi_level_percent": {"Sc 3d": 35, "Rh 4d": 18, "Cu 3d": 3, "the rest": 44}, "states_at_the_fermi_level_per_eV_per_atom_of_its_element": {"Sc 3d": 0.93, "Rh 4d": 0.47, "Cu 3d": 0.087}}, "structure": {"cell": {"a": 6.332}, "sites": [["Sc", "4a", 0, 0, 0], ["Mg", "4b", 0.5, 0.5, 0.5], ["Rh", "4c", 0.25, 0.25, 0.25], ["Cu", "4d", 0.75, 0.75, 0.75]], "relaxed_in": "r²SCAN", "starting_structure": "a calculated one from the Alexandria database"}, "ground_state": {"method": "r²SCAN", "program": "our DFT code", "energy_above_hull_meV_per_atom": 98, "magnetic_order": "none"}, "notes_on_the_results": {"notes": ["Within 1.5 eV of the Fermi level the density of states, per eV and atom and averaged over about 0.1 eV, is highest (0.68) at +0.05 eV. It stays above half of that from −0.58 to +1.33 eV. Within 1.5 eV of the Fermi level it is lowest (0.17) at the upper end of that range.", "The rest of the states lies in shells that aren't named, such as most elements' outer s, or in no orbital, as between the atoms. At the Fermi level it is so large that the named shells are a poor description. Most metals' empty p shells aren't projected on, so their neighbours' counts and shares take in part of that weight."]}, "run_times": {"this_property": ["Our DFT code, r²SCAN single point with density of states (4 atoms, 10×10×10 k-mesh, 18×18×18 k-mesh for the density of states): 37 s on 4 vCPUs (Intel Xeon)."]}}